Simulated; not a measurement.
{"formula": "BeGeAs2", "space_group": "I-42d", "property": "large polarons", "method": {"name": "r²SCAN, by Fröhlich's model and Feynman's solution of it, from the band masses, the Born charges and the vibrations at Γ", "program": "dft", "known_error": "In our tests on six simple semiconductors and halides, the electrons' coupling lay within 20% of the value that follows from measurements in five (listed by Devreese, arXiv:cond-mat/0004497) and was half of it in CuCl (whose measured phonon we took from memory), and holes, edges of d or f bands and compounds of Pb, Bi or Po weren't tested."}, "notes": ["Spin–orbit coupling is left out. Where an edge is made of the levels of As, other than s levels, it can change that carrier's mass severalfold, and the other values change with the mass.", "Masses are in electron masses, at the polar phonons' energy from each band edge, and α is the Fröhlich coupling. The model leaves out short-range forces, which can trap a carrier whatever its α.", "Here k is in the reciprocal vectors of the cell that is given."], "caution": "Some of these results are doubtful; see the notes after them.", "values": {"electron_frohlich_coupling": 0.091, "electron_polaron_binding_meV": 3.3, "electron_polaron_mass_m_e": 0.36, "hole_frohlich_coupling": 0.094, "hole_polaron_binding_meV": 3.4, "hole_polaron_mass_m_e": 0.33, "mean_longitudinal_polar_phonon_meV": 36}, "structure": {"cell": {"a": 5.399, "c": 10.85}, "sites": [["Be", "4a", 0, 0, 0], ["Ge", "4b", 0, 0, 0.5], ["As", "8d", 0.2217, 0.25, 0.125]], "relaxed_in": "r²SCAN", "starting_structure": "a calculated one from the Materials Project"}, "ground_state": {"method": "r²SCAN", "program": "dft", "energy_above_hull_meV_per_atom": 0, "magnetic_order": "none"}, "notes_on_the_results": {"notes": ["ε∞ is 11.16 and ε₀ is 12.2, and 1/ε∞ − 1/ε₀, as a mean over directions, is 0.00779. The longitudinal polar modes that screen most lie between 19 and 67 meV. One mean stands for them only roughly.", "Electrons, at a point near k = (0, 0, 0.89): the conductivity mass is 0.35, and α uses ⟨√m⟩² = 0.33. Summed over the polar modes, α is 0.09, and with a mean phonon of 36 meV the length √(ħ/2mω) is 17.8 Å. The polaron is bound by 3.3 meV, and its mass is 0.36.", "Holes, at Γ: the conductivity mass is 0.32, and α uses ⟨√m⟩² = 0.36, over 3 bands. Summed over the polar modes, α is 0.09, and with a mean phonon of 36 meV the length √(ħ/2mω) is 17.1 Å. The polaron is bound by 3.4 meV, and its mass is 0.33. With the band's anisotropy, the coupling adds to the polaron's mass, to first order, as α = 0.10 would in a round band. By direction and band, the masses run from about 0.084 to 2.5 or more, so one mass stands for them only roughly.", "Each band within 0.12 eV of an edge is calculated out to 0.4 Å⁻¹ from it, and interpolated smoothly between the calculated directions. The conductivity mass is from the carriers' mean squared speed in those bands, by Boltzmann's weights. Their kT is set to two fifths of the phonons' energy, so that a parabolic band's current would be carried at that energy.", "For the coupling and the range of masses, a band is taken as a parabola in each direction, which understates α and the polaron's mass where it flattens further out. Where it doesn't reach the phonons' energy, the parabola is fitted where it comes nearest to that, and is rough. In the coupling, a split-off band counts by its Boltzmann factor at 300 K, or is left out if it's over 0.04 eV away and flat in some direction. A polaron's mass is the conductivity mass times the factor that Feynman's whole solution gives for the ellipsoid that best fits its band.", "With so narrow a calculated gap, ε∞ and a light band's mass can be far off, and the polarons' values with them.", "The remaining notes are on the crystal's structure and ground state.", "At its size, the gap in r²SCAN is typically 20 to 40% too narrow, by our tests, and can be under half the real one."]}, "run_times": {"this_property": ["r²SCAN DFPT Γ-point phonons, permittivity and Born charges with their ground state (8 atoms, 147 k-points, 1,560-point k-mesh for the field's response in a reduced basis): 14 min on 16 vCPUs (AMD EPYC).", "r²SCAN single point with band energies, 3 runs (8 atoms, 147 k-points): from 13 s (bands at 10 k-points) to 24 s (bands at 49 k-points) on 4 vCPUs (Intel Xeon), summing to 60 s.", "Together these used 3.8 vCPU-hours."]}}